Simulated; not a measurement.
{"reaction": "Mo(OEt)6 + NH3 → Mo(NH2)(OEt)5 + EtOH", "what": "Exchange of OEt in hexaethoxomolybdenum with NH3, in the gas", "ligands": {"OEt": "ethoxo", "NH2": "amido"}, "about": "Each species is calculated as one uncharged molecule in vacuum, in its lowest form found, whatever its form in a real solid, liquid or vapour. Molecules are chosen to fill series, and some have never been made.", "series": ["Exchange of X in MoX6 with NH3, in the gas"], "method": {"program": "The DFT code, in Gaussian basis sets, with all electrons and scalar relativity (X2C).", "structures": "Shapes, conformers and spins were searched with the learned potential OrbMol-v2. The lowest few of each spin were then relaxed in PBE0-D3(BJ), which also gave the harmonic vibrations. That used x2c-TZVPPall on C and H, and the energies' basis on other atoms.", "energies": "Single points on those structures, each with a search for lower electronic states, in x2c-TZVPPall (quadruple zeta from K on) with added diffuse functions, and with no counterpoise correction. Open shells are unrestricted, and so is a singlet where that lowers it. Each species has the spin that is lowest in ωB97M-V, which is the main method. ωB97M(2) is a double hybrid.", "thermal_terms": "An ideal gas at 1 bar, of rigid rotors with PBE0-D3(BJ)'s unscaled harmonic vibrations. The entropy of modes under about 100 cm⁻¹ is damped by Grimme's formula. Only one conformer counts, so entropies and free energies of floppy molecules are rough. All the methods share these terms, and the spin–orbit shift.", "charges_and_bond_orders": "Intrinsic charges and spin populations come from the DFT code's own form of intrinsic atomic orbitals, and bond orders are Wiberg–Mayer indices in similar orbitals.", "spin_orbit_coupling": "Its shift is that of self-consistent two-component PBE0, in a triple-zeta basis with spin–orbit core potentials on heavy atoms. A light degenerate radical has its first-order lowering instead, and a free F, Cl or Br atom has its hydride's shift plus that lowering (an atom's from the DFT code's built-in PBE atom)."}, "check_against_measurements": "This reaction counts as unchecked, as the check had too few cases like it. On 30 measured exchange enthalpies (nearly all the mean, per ligand, of replacing all of a centre's halides, methyls or hydrides with HF or water), ωB97M-V is off by a mean of 5 kJ/mol (11%), and passes the marks that were set beforehand.", "check_of_the_search": "Of 139 random reactions that were searched again, with 2.5 times the effort and other random starts, 0 of 263 species and 2 of 32 saddles came out over 4 kJ/mol lower. The largest fall in a barrier was 41 kJ/mol (13%). The reaction enthalpies moved by a mean of 0.1 kJ/mol (0.04%). That leaves out 1 whose repeat hadn't ended.", "products_less_reactants": {"enthalpy_at_298_K_kJ_per_mol": {"ωB97M-V": 49.5, "PBE0-D3(BJ)": 44.7, "r²SCAN-D4": 53.1, "ωB97M(2)": 51.6}, "agreement": "The 4 values agree on its sign. They span 8 kJ/mol, or 17% of ωB97M-V's.", "its_parts_kJ_per_mol": {"ωB97M-V electronic energy": 49.4, "spin–orbit shift": 0.0, "PBE0-D3(BJ) zero-point energy": 3.3, "heating to 298 K": -3.1}, "PBE0-D3(BJ)_entropy_at_298_K_J_per_mol_K": 38, "ωB97M-V_Gibbs_energy_at_1_bar_kJ_per_mol": {"298 K": 38, "500 K": 29, "700 K": 20}, "D3(BJ)_dispersion's_part_of_PBE0's_value_kJ_per_mol": 10.6}, "barrier": {"path": "One step, in the reactant's spin, in which one molecule of the co-reactant binds to the centre, and passes a hydrogen to the leaving ligand's donor atom. No other mechanism was searched, and one may be faster. Any complex of the two reactants isn't calculated here. Where a Lewis acid meets a base such as NH3 or H2O, the barrier from their complex can be higher by 100 kJ/mol or more.", "search": "It's the lowest found in 48 tries with the learned potential OrbMol-v2, refined in PBE0-D3(BJ). Only the potential's own saddle, which lies close by, was followed downhill to both sides.", "check_against_measurements": "This kind of step is unchecked, as the check had no such case. A check on 9 measured activation energies (of β-hydride elimination from alkyls of B, Al and Ga, and of the decay of SiH4, Si2H6 and GeH4) missed its marks, as only 5 gave a saddle in PBE0. With ωB97M-V added for such saddles, 9 of the same cases give one, and ωB97M-V is off by a mean of 10 kJ/mol (6.3%), and most on Si2H6, whose saddle lies under its products. Its changes between like molecules are 83% off, and too few are clear for a verdict.", "from_the_separate_reactants_to_the_saddle_without_tunnelling": {"enthalpy_at_298_K_kJ_per_mol": {"ωB97M-V": 94.0, "PBE0-D3(BJ)": 92.0, "r²SCAN-D4": 87.9, "ωB97M(2)": 94.0}, "agreement": "The 4 values agree on its sign. They span 6 kJ/mol, or 7% of ωB97M-V's.", "its_parts_kJ_per_mol": {"ωB97M-V electronic energy": 98.5, "spin–orbit shift": 0.0, "PBE0-D3(BJ) zero-point energy": 2.6, "heating to 298 K": -7.1}, "PBE0-D3(BJ)_entropy_at_298_K_J_per_mol_K": -173, "ωB97M-V_Gibbs_energy_at_1_bar_kJ_per_mol": {"298 K": 145, "500 K": 180, "700 K": 213}, "D3(BJ)_dispersion's_part_of_PBE0's_value_kJ_per_mol": -17.8}, "saddle_in_PBE0-D3(BJ)": {"imaginary_wavenumber_cm⁻¹": 821, "breaking": [{"bond": "N–H", "length_Å": 1.31, "order": 0.41}, {"bond": "Mo–O", "length_Å": 2.274, "order": 0.35}], "forming": [{"bond": "O–H", "length_Å": 1.148, "order": 0.44}, {"bond": "Mo–N", "length_Å": 2.183, "order": 0.56}], "moving_hydrogen's_intrinsic_charge_e": 0.34, "centre's_intrinsic_charge_e": 1.87, "atoms_Å": "Mo 0.000 0.000 0.000; C 0.172 1.964 3.480; C 1.028 0.937 2.774; O 0.260 0.216 1.852; H -0.209 2.685 2.757; H -0.672 1.487 3.981; H 0.765 2.494 4.229; H 1.436 0.216 3.492; H 1.868 1.433 2.283; C -2.949 -2.415 1.849; C -1.522 -2.050 1.505; O -1.518 -0.991 0.598; H -3.495 -2.721 0.955; H -2.964 -3.243 2.561; H -3.470 -1.567 2.296; H -0.991 -2.904 1.070; H -0.973 -1.743 2.406; C 0.496 0.175 -4.200; C -0.262 -0.030 -2.909; O 0.576 0.268 -1.823; H 0.847 1.206 -4.275; H 1.363 -0.486 -4.253; H -0.149 -0.034 -5.056; H -1.147 0.616 -2.867; H -0.620 -1.068 -2.838; C 1.239 -3.745 -1.499; C 1.584 -2.348 -1.034; O 0.517 -1.820 -0.308; H 2.072 -4.174 -2.061; H 0.360 -3.728 -2.144; H 1.027 -4.395 -0.648; H 1.801 -1.701 -1.894; H 2.486 -2.371 -0.407; C -2.974 1.835 1.102; C -2.804 1.150 -0.235; O -1.457 1.072 -0.615; H -4.035 1.927 1.347; H -2.535 2.834 1.083; H -2.486 1.259 1.888; H -3.240 0.148 -0.205; H -3.312 1.719 -1.022; C 0.861 4.471 -0.326; C 0.632 3.071 -0.855; O 0.759 2.136 0.187; H 0.136 4.709 0.454; H 1.862 4.570 0.099; H 0.756 5.204 -1.129; H 1.345 2.841 -1.656; H -0.371 2.980 -1.277; N 2.163 0.277 0.098; H 1.721 1.508 0.163; H 2.590 0.012 -0.778; H 2.623 -0.190 0.866"}}, "rates": {"method": "Transition-state theory for this one path, with no tunnelling or recrossing, for a free precursor molecule in 100 Pa of the co-reactant. It's capped where the step or its reverse would outrun the collisions of hard spheres 5 Å across. Where the two bind by over about 90 kJ/mol, most of the precursor can be held as their complex, and reacts more slowly than this. It's the forward rate alone, in the high-pressure limit, so a small molecule at a reactor's pressure can be far slower, and a surface far faster. The rates aren't checked against measurements, and an error of 10 kJ/mol changes one 8-fold at 300 °C. The methods share their entropies, whose error can be tenfold too, and isn't in the spread.", "200 °C": {"log10_of_the_rate_per_s": {"ωB97M-V": -9.4, "PBE0-D3(BJ)": -9.1, "r²SCAN-D4": -8.7, "ωB97M(2)": -9.4}, "spread_across_methods_in_powers_of_ten": 0.7, "in_ωB97M-V": {"set_by": "the saddle", "ΔH_kJ_per_mol": 94, "log10_of_the_prefactor_of_exp(−ΔH/RT)_per_s": 1.0}}, "300 °C": {"log10_of_the_rate_per_s": {"ωB97M-V": -7.4, "PBE0-D3(BJ)": -7.3, "r²SCAN-D4": -6.9, "ωB97M(2)": -7.4}, "spread_across_methods_in_powers_of_ten": 0.6, "in_ωB97M-V": {"set_by": "the saddle", "ΔH_kJ_per_mol": 94, "log10_of_the_prefactor_of_exp(−ΔH/RT)_per_s": 1.2}}, "400 °C": {"log10_of_the_rate_per_s": {"ωB97M-V": -6.1, "PBE0-D3(BJ)": -5.9, "r²SCAN-D4": -5.6, "ωB97M(2)": -6.1}, "spread_across_methods_in_powers_of_ten": 0.5, "in_ωB97M-V": {"set_by": "the saddle", "ΔH_kJ_per_mol": 95, "log10_of_the_prefactor_of_exp(−ΔH/RT)_per_s": 1.3}}}, "species": [{"species": "Mo(OEt)6", "name": "hexaethoxomolybdenum", "formula": "C12H30MoO6", "spin": "singlet", "starts_relaxed": {"by the learned potential": 88, "by DFT, until clearly higher": 2}, "in_PBE0-D3(BJ)": {"bonds_to_the_centre": [{"ligand": "OEt", "count": 2, "distances_Å": {"Mo–O": 1.888}, "bond_order": 0.88, "relaxed_force_constant_N_per_m": 296, "ligand's_intrinsic_charge_e": -0.29}, {"ligand": "OEt", "count": 4, "distances_Å": {"Mo–O": 1.899}, "bond_order": 0.82, "relaxed_force_constant_N_per_m": 290, "ligand's_intrinsic_charge_e": -0.34}], "angles_degrees": {"O–Mo–O": [83, 86, 88, 90, 102, 166, 169]}, "centre's_charge_e": {"intrinsic": 1.89, "Bader": 2.9}, "dipole_moment_D": 0.16, "highest_filled_level_eV": -7.31, "orbital_gap_eV": 5.04, "zero_point_energy_kJ_per_mol": 1111.8, "entropy_at_298_K_J_per_mol_K": 729, "strongest_harmonic_infrared_bands_[cm⁻¹,km/mol]": [[628, 701], [1106, 300], [1130, 396], [1140, 328], [1148, 276]], "atoms_Å": "Mo 0.000 0.000 0.000; C 0.935 0.358 3.584; C 1.843 0.422 2.375; O 1.340 -0.308 1.294; H -0.046 0.768 3.341; H 0.809 -0.670 3.930; H 1.363 0.943 4.401; H 2.829 0.009 2.614; H 1.971 1.465 2.065; C -2.286 -2.068 2.899; C -1.202 -1.991 1.850; O -1.291 -0.781 1.153; H -3.274 -1.986 2.442; H -2.229 -3.019 3.432; H -2.176 -1.259 3.624; H -1.295 -2.814 1.129; H -0.209 -2.079 2.308; C 2.018 0.834 -3.648; C 0.846 0.317 -2.847; O 1.011 0.601 -1.491; H 2.127 1.912 -3.519; H 2.947 0.358 -3.327; H 1.873 0.626 -4.710; H -0.092 0.782 -3.179; H 0.724 -0.765 -2.986; C 1.438 -3.661 -1.613; C 1.621 -2.343 -0.897; O 0.386 -1.749 -0.630; H 2.407 -4.128 -1.800; H 0.935 -3.515 -2.571; H 0.836 -4.344 -1.012; H 2.241 -1.657 -1.490; H 2.142 -2.485 0.059; C -3.346 1.629 0.068; C -2.903 0.449 -0.771; O -1.525 0.458 -1.014; H -4.424 1.580 0.235; H -3.120 2.574 -0.429; H -2.844 1.613 1.035; H -3.164 -0.484 -0.262; H -3.402 0.463 -1.746; C -0.224 4.127 0.895; C 0.011 2.971 -0.048; O 0.088 1.774 0.671; H -1.168 4.002 1.429; H 0.579 4.196 1.631; H -0.265 5.067 0.340; H 0.948 3.104 -0.604; H -0.794 2.905 -0.790"}}, {"species": "NH3", "name": "ammonia", "formula": "H3N", "smiles": "N", "spin": "singlet"}, {"species": "Mo(NH2)(OEt)5", "name": "amidopentaethoxomolybdenum", "formula": "C10H27MoNO5", "spin": "singlet", "starts_relaxed": {"by the learned potential": 64, "by DFT, until clearly higher": 2}, "in_PBE0-D3(BJ)": {"bonds_to_the_centre": [{"ligand": "NH2", "count": 1, "distances_Å": {"Mo–N": 1.976}, "bond_order": 0.96, "relaxed_force_constant_N_per_m": 304, "ligand's_intrinsic_charge_e": -0.26}, {"ligand": "OEt", "count": 2, "distances_Å": {"Mo–O": 1.894}, "bond_order": 0.86, "relaxed_force_constant_N_per_m": 292, "ligand's_intrinsic_charge_e": -0.31}, {"ligand": "OEt", "count": 2, "distances_Å": {"Mo–O": 1.909}, "bond_order": 0.81, "relaxed_force_constant_N_per_m": 277, "ligand's_intrinsic_charge_e": -0.35}, {"ligand": "OEt", "count": 1, "distances_Å": {"Mo–O": 1.864}, "bond_order": 0.93, "relaxed_force_constant_N_per_m": 341, "ligand's_intrinsic_charge_e": -0.27}], "angles_degrees": {"N–Mo–O": [82, 91, 102, 171], "O–Mo–O": [81, 86, 87, 88, 89, 98, 100, 101, 161, 166]}, "centre's_charge_e": {"intrinsic": 1.84, "Bader": 2.85}, "dipole_moment_D": 1.65, "highest_filled_level_eV": -7.02, "orbital_gap_eV": 4.98, "zero_point_energy_kJ_per_mol": 995.2, "entropy_at_298_K_J_per_mol_K": 688, "strongest_harmonic_infrared_bands_[cm⁻¹,km/mol]": [[618, 236], [640, 298], [1107, 255], [1136, 532], [1149, 353]], "atoms_Å": "Mo 0.000 0.000 0.000; N 0.217 -0.649 -1.853; H 0.961 -1.267 -2.142; H -0.138 -0.135 -2.646; C 1.804 -3.597 1.194; C 1.019 -2.829 0.154; O 1.155 -1.456 0.363; H 1.710 -4.671 1.021; H 1.435 -3.374 2.196; H 2.861 -3.331 1.153; H -0.043 -3.100 0.179; H 1.389 -3.081 -0.850; C 3.745 1.924 -0.615; C 2.694 0.887 -0.936; O 1.538 1.114 -0.192; H 3.378 2.926 -0.841; H 4.649 1.747 -1.203; H 4.011 1.886 0.443; H 3.070 -0.121 -0.705; H 2.447 0.899 -2.008; C -3.419 2.016 -1.362; C -2.555 0.776 -1.370; O -1.311 1.055 -0.800; H -4.390 1.798 -1.811; H -3.580 2.361 -0.340; H -2.948 2.822 -1.927; H -2.413 0.415 -2.397; H -3.020 -0.037 -0.799; C -2.876 -2.459 1.977; C -1.621 -1.618 1.934; O -1.405 -1.123 0.648; H -3.744 -1.867 1.684; H -2.797 -3.308 1.296; H -3.044 -2.840 2.987; H -1.690 -0.770 2.628; H -0.753 -2.209 2.256; C 1.752 0.704 3.309; C 0.842 1.591 2.485; O -0.025 0.826 1.708; H 2.355 0.073 2.654; H 1.169 0.057 3.967; H 2.420 1.311 3.923; H 0.240 2.236 3.134; H 1.438 2.232 1.825"}}, {"species": "EtOH", "name": "ethanol", "formula": "C2H6O", "smiles": "CCO", "spin": "singlet"}], "run_times": ["search over shapes, conformers and spins, with the learned potential OrbMol-v2, 4 runs (4 to 49 atoms): 11 to 1,878 s each on 4 vCPUs (AMD EPYC).", "PBE0-D3(BJ) relaxations and vibrations, in the DFT code (49 atoms): 1,138 s on 32 vCPUs (Intel Xeon).", "single points in four functionals, with PBE0's charges and bond orders, in the DFT code, 2 runs (49 to 53 atoms): 338 to 344 s each on 32 vCPUs (AMD EPYC, Intel Xeon).", "PBE0-D3(BJ) relaxations and vibrations, in the DFT code, 2 runs (4 to 9 atoms): 7 to 13 s each on 4 vCPUs (AMD EPYC).", "single points in four functionals, with PBE0's charges and bond orders, in the DFT code, 2 runs (4 to 9 atoms): 15 to 28 s each on 4 vCPUs (AMD EPYC).", "PBE0-D3(BJ) relaxations and vibrations, in the DFT code (44 atoms): 1,340 s on 16 vCPUs (AMD EPYC).", "single points in four functionals, with PBE0's charges and bond orders, in the DFT code (44 atoms): 506 s on 16 vCPUs (AMD EPYC).", "PBE0 single points without and with spin–orbit coupling, in the DFT code, 3 runs (44 to 53 atoms): 52 to 76 s each on 16 vCPUs (AMD EPYC, Intel Xeon).", "PBE0 single points without and with spin–orbit coupling, in the DFT code, 2 runs (4 to 9 atoms): 3 to 4 s each on 4 vCPUs (AMD EPYC).", "search for the saddle point, with the learned potential OrbMol-v2 (53 atoms): 2,973 s on 4 vCPUs (AMD EPYC).", "PBE0-D3(BJ) saddle search and vibrations, in the DFT code (53 atoms): 535 s on 32 vCPUs (AMD EPYC)."]}